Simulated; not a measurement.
{"formula": "Ni3N", "space_group": "P6_322", "property": "core-level shift in X-ray photoemission", "of": {"line": "Ni 2p", "reference": "NiAl, in space group 221"}, "method": {"name": "r²SCAN without spin–orbit coupling, with a core electron lifted to the Fermi level on one atom in a supercell of 48 atoms, and the valence electrons relaxed (ΔSCF). Our own script subtracts the reference crystal's result", "program": "VASP 6.6.1", "known_error": "In our tests on 43 lines of metals it missed the measured shifts by 0.3 eV on average, and Pd's and Pt's in intermetallics were about 0.6 too high."}, "notes": ["A positive shift is a higher binding energy than the reference's. The initial-state part is from the level's depth in the ground state, and the screening part is positive where the hole is screened less well than in the reference. Satellites, vibrations and surfaces are left out.", "The level's depth is from the crystal's own cell, and the screening part from two runs of the supercell with the same settings, with the hole and without. There the hole's atom is a species of its own, and the others may have softer PAW files.", "The reference was calculated at its measured structure."], "values": {"binding_energy_from_the_fermi_level_eV": 852.44, "binding_energy_shift_eV": -0.36, "initial_state_part_eV": -0.09, "screening_part_eV": -0.28, "counted_from": "the Fermi level", "reference_counted_from": "the Fermi level"}, "structure": {"cell": {"a": 4.573, "c": 4.238}, "sites": [["Ni", "6g", 0.329, 0, 0], ["N", "2c", "1/3", "2/3", 0.25]], "relaxed_in": "r²SCAN", "starting_structure": "a calculated one from the Materials Project"}, "ground_state": {"method": "r²SCAN", "program": "our DFT code", "energy_above_hull_meV_per_atom": 31, "magnetic_order": "none"}, "run_times": {"this_property": ["VASP, r²SCAN ground state with its core levels, 2 runs: 33 s (2 atoms, 8,788 k-points) and 45 s (8 atoms, 1,452 k-points) on 16 vCPUs.", "VASP, r²SCAN ΔSCF core-level binding energy from a ground state and a core-hole run, 2 runs (4×4×4 k-mesh): 3.7 min (32 atoms) and 19 min (48 atoms) on 16 vCPUs (AMD EPYC).", "Together these used 6.3 vCPU-hours.", "Its runs, timed or not, include those on its reference."]}}